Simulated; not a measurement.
{"formula": "Co2Rh3Pt4", "space_group": "C2/m", "property": "electric field gradients and quadrupole couplings", "method": {"name": "r²SCAN", "program": "dft", "known_error": "These runs use the DFT code's usual PAW data, as the ground state did."}, "notes": ["The gradients are for atoms at rest. Vzz is the tensor's principal value of largest size. A coupling is the size of eQVzz/h, for the isotope's tabulated quadrupole moment Q (Stone, IAEA, INDC(NDS)-0833, 2021). A site's number counts its element's sites in the structure's order.", "Spin–orbit coupling is left out, which can move the gradients at and beside Pt. In our tests it moved some heavy elements' by next to nothing, and Bi's in Bi₂Se₃ by over half.", "The gradients are those of the magnetic state, whose order, uneven filling of the orbitals or slight distortion can give a site a gradient or an asymmetry that the structure's symmetry forbids. Where it makes a site's atoms differ, the largest is given. An NQR line leaves out the hyperfine field of that order, which would split it.", "The remaining notes are on the crystal's structure and ground state.", "r²SCAN puts the magnetic metals Cr, Fe and Co too low in energy beside many of their compounds, so one that has been made can seem unstable, most of all where that element is among its competing phases.", "The magnetic orders were compared without spin–orbit coupling, which is strong on Rh, and can change which is lowest.", "r²SCAN can give a metal moments that are too large, or that the real one lacks, and can choose the wrong order."], "caution": "Some of these results are doubtful; see the notes after them.", "values": {"sites": {"Co": {"Vzz_1e21_V_per_m2": 4.83, "asymmetry": 0.27, "isotope": "59Co", "quadrupole_coupling_size_MHz": 49.1, "highest_NQR_line_MHz": 10.4}, "Rh1": {"Vzz_1e21_V_per_m2": -2.86, "asymmetry": 0.15}, "Rh2": {"Vzz_1e21_V_per_m2": -0.73, "asymmetry": 0.75}, "Pt1": {"Vzz_1e21_V_per_m2": 1.91, "asymmetry": 0.22, "Vzz_axis": "at 41° to its shortest bond (to Rh)"}, "Pt2": {"Vzz_1e21_V_per_m2": -1.57, "asymmetry": 0.24, "Vzz_axis": "along b"}}}, "structure": {"cell": {"a": 8.624, "b": 3.855, "c": 8.114, "beta": 109.78}, "sites": [["Co", "4i", 0.3337, 0, 0.7737], ["Rh", "2a", 0, 0, 0], ["Rh", "4i", 0.3283, 0, 0.4464], ["Pt", "4i", 0.0024, 0, 0.6694], ["Pt", "4i", 0.334, 0, 0.1091]], "relaxed_in": "r²SCAN", "starting_structure": "a calculated one from the Alexandria database"}, "ground_state": {"method": "r²SCAN", "program": "dft", "energy_above_hull_meV_per_atom": 35, "magnetic_order": "ferromagnetic"}, "notes_on_the_results": {"notes": ["By Löwdin's projections in the DFT code, Pt1's d orbitals hold 8.94 electrons, and dxy + dx²−y² − (dxz + dyz)/2 − dz² is −0.03, with z along the axis of Vzz; Pt2's d orbitals hold 8.96 electrons, and dxy + dx²−y² − (dxz + dyz)/2 − dz² is +0.04, with z along the axis of Vzz. These counts move charge from anions to cations, so they compare only between sites with like neighbours, and to about 0.03 electron. A positive imbalance makes Vzz more positive, but uneven p orbitals, which aren't counted, often outweigh it.", "The gradient at Pt1 and Pt2 is what is left of large parts that cancel.", "At Co, Rh1 and Rh2, a coarser mesh of k-points may change the gradient by up to a quarter, or by 0.04 × 10²¹ V/m² where it is small.", "We haven't compared a gradient at Pt1 and Pt2 with measurement, so the known error doesn't cover it."]}, "run_times": {"this_property": ["r²SCAN single point with electric field gradients (9 atoms, 3,456 k-points, spin-polarised): 7.3 min on 16 vCPUs (Intel Xeon).", "r²SCAN single point with electric field gradients on a coarser k-mesh as a check (9 atoms, 1,512 k-points, spin-polarised): 3.4 min on 16 vCPUs (Intel Xeon).", "r²SCAN single point (9 atoms, 675 k-points, spin-polarised): 97 s on 16 vCPUs (AMD EPYC).", "Together these used 3.3 vCPU-hours."]}}